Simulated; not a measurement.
{"formula": "As3P", "space_group": "Pmm2", "property": "electric field gradients and quadrupole couplings", "method": {"name": "r²SCAN", "program": "dft", "known_error": "In our tests on 74 crystals, 83 quadrupole couplings of various elements lay typically 10% from the measured ones, and within 25% four times in five, though small ones can be far off."}, "notes": ["The gradients are for atoms at rest. Vzz is the tensor's principal value of largest size. A coupling is the size of eQVzz/h, for the isotope's tabulated quadrupole moment Q (Stone, IAEA, INDC(NDS)-0833, 2021). A site's number counts its element's sites in the structure's order."], "caution": "Some of these results are doubtful; see the notes after them.", "structure": {"cell": {"a": 3.592, "b": 5.419, "c": 4.285}, "sites": [["As", "1a", 0, 0, 0], ["As", "1b", 0, 0.5, 0.1323], ["As", "1c", 0.5, 0, 0.611], ["P", "1d", 0.5, 0.5, 0.4958]], "relaxed_in": "r²SCAN", "starting_structure": "a calculated one from the Alexandria database"}, "values": {"sites": {"As1": {"Vzz_1e21_V_per_m2": -2.93, "asymmetry": 0.44, "Vzz_axis": "along c", "isotope": "75As", "quadrupole_coupling_size_MHz": 22.0, "highest_NQR_line_MHz": 11.3}, "As2": {"Vzz_1e21_V_per_m2": -5.13, "asymmetry": 0.79, "Vzz_axis": "along c", "isotope": "75As", "quadrupole_coupling_size_MHz": 38.6, "highest_NQR_line_MHz": 21.2}, "As3": {"Vzz_1e21_V_per_m2": -4.63, "asymmetry": 0.76, "Vzz_axis": "along c", "isotope": "75As", "quadrupole_coupling_size_MHz": 34.8, "highest_NQR_line_MHz": 19.0}, "P": {"Vzz_1e21_V_per_m2": 2.46, "asymmetry": 0.86}}}, "ground_state": {"method": "r²SCAN", "program": "dft", "energy_above_hull_meV_per_atom": 82, "magnetic_order": "none"}, "notes_on_the_results": {"notes": ["By Löwdin's projections, As1's p orbital along the axis of Vzz holds 1.09 electrons, and the two across it 1.05 each on average; As2's p orbital along the axis of Vzz holds 1.09 electrons, and the two across it 1.02 each on average; As3's p orbital along the axis of Vzz holds 1.09 electrons, and the two across it 1.03 each on average. These counts move charge from anions to cations, so they compare only between sites with like neighbours, and to about 0.03 electron. In our tests an imbalance of under 0.2 electron followed the gradient poorly.", "At P, a coarser mesh of k-points may change the gradient by up to a quarter, or by 0.04 × 10²¹ V/m² where it is small.", "Where the asymmetry is near 1, Vzz's sign and axis say little."]}, "run_times": {"this_property": ["r²SCAN single point with electric field gradients, 2 runs (4 atoms): 15 s (4,576 k-points) and 28 s (11,880 k-points) on 16 vCPUs (AMD EPYC).", "r²SCAN single point (4 atoms, 2,520 k-points): 27 s on 4 vCPUs (AMD EPYC).", "Together these used 13 vCPU-minutes."]}}